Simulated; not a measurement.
{"formula": "YRu2RhGa4", "space_group": "R-3m", "property": "relaxed structure and formation energy", "method": {"name": "r²SCAN", "program": "dft", "known_error": "On alloys and other crystals with few anions or none in our tests, it missed measured formation enthalpies by 0.05 eV per atom and volumes by 1.5% on average. Its competing phases and elements may have used any of our builds. Put on one zero, their energies agreed within 0.13 meV per atom in nine of ten, but about one magnetic run in fifty ended in another state."}, "notes": ["A learned potential took the relaxation's first steps, and DFT finished it. No distortion of lower symmetry was looked for, except any that an order of spins or orbitals brings, so the crystal may be unstable against one.", "The hull is built from a list of measured and predicted phases of these elements, in the same method. Most of those were relaxed by a learned potential and then loosely by DFT, which in a few left the potential's cell as it was.", "In our tests the cohesive energies of 22 transition metals missed by 0.4 eV per atom on average, and a compound carries its elements' errors in proportion.", "The states at the Fermi level are averaged over about 0.1 eV.", "A label such as Ga1 counts that element's sites, in the structure's order.", "The formation energy is relative to hcp Y (ferromagnetic in r²SCAN, unlike the real metal; the moments lower that metal by about 40 meV per Y atom), hcp Ru, fcc Rh and α-Ga.", "Our list of phases has no other structure of this formula, so none was compared."], "structure": {"cell": {"a": 4.208, "c": 25.311}, "sites": [["Y", "3a", 0, 0, 0], ["Ru", "6c", 0, 0, 0.2385], ["Rh", "3b", 0, 0, 0.5], ["Ga", "6c", 0, 0, 0.1315], ["Ga", "6c", 0, 0, 0.401]], "relaxed_in": "r²SCAN", "before_relaxation": {"source": "a calculated one from the Alexandria database", "space_group": "R-3m", "cell": {"a": 4.255, "c": 25.291}, "sites": [["Y", "3a", 0, 0, 0], ["Ru", "6c", 0, 0, 0.239], ["Rh", "3b", 0, 0, 0.5], ["Ga", "6c", 0, 0, 0.131], ["Ga", "6c", 0, 0, 0.3993]]}}, "values": {"formation_energy_eV_per_atom": -0.556, "energy_above_hull_meV_per_atom": 75, "cohesive_energy_eV_per_atom": 4.74, "band_gap_eV": 0.0, "states_at_fermi_level_per_eV_per_atom": 0.42, "unenhanced_sommerfeld_coefficient_mJ_per_K2_per_mol_of_atoms": 1.0, "density_g_per_cm3": 8.64, "volume_Å3_per_atom": 16.17, "magnetic_order": "none", "dimensions_of_bonding": 3, "is_polar": false, "nearest_neighbours_Å": {"Rh–Ga": 2.51, "Ru–Ga": 2.52, "Y–Ga": 2.97}, "neighbours": {"Y": "8 Ga (6 at 2.97 and 2 at 3.33 Å) and 6 Ru at 3.42 Å", "Ru": "7 Ga (3 at 2.52, 3 at 2.60 and 1 at 2.71 Å), 3 Rh at 3.03 Å and 3 Y at 3.42 Å", "Rh": "8 Ga (2 at 2.51 and 6 at 2.59 Å) and 6 Ru at 3.03 Å", "Ga1": "3 Rh at 2.59 Å, 4 Ru (3 at 2.60 and 1 at 2.71 Å), 6 Ga (3 at 2.92 and 3 at 3.01 Å) and 1 Y at 3.33 Å", "Ga2": "1 Rh at 2.51 Å, 3 Ru at 2.52 Å, 3 Ga at 2.92 Å and 3 Y at 2.97 Å"}, "lowest_mixture_of_other_formulas": [{"formula": "Y2Ru5Ga9", "space_group": "I4/mmm", "share_of_atoms": 0.643, "formation_energy_eV_per_atom": -0.569, "structure_is_by_analogy": true}, {"formula": "Y2Rh4Ga3", "space_group": "Cmce", "share_of_atoms": 0.201, "formation_energy_eV_per_atom": -0.909, "structure_is_from": "OQMD"}, {"formula": "RuRhGa2", "space_group": "Fm-3m", "share_of_atoms": 0.143, "formation_energy_eV_per_atom": -0.578, "structure_is_from": "the Materials Project"}, {"formula": "Ru", "share_of_atoms": 0.013}], "energy_above_that_mixture_meV_per_atom": 75}, "notes_on_the_results": {"notes": ["No lower state came from starting with parallel or opposed spins."]}, "run_times": {"relaxation_and_ground_state": ["The learned potential PET-MAD, first guess at the structure, which DFT may not use (8 atoms): 14 s on 4 vCPUs (AMD EPYC).", "r²SCAN single point, 8 runs (8 atoms): from 8 s (338 k-points, light settings) to 22 s (338 k-points, spin-polarised, light settings) on 4 vCPUs (AMD EPYC), summing to 1.7 min.", "r²SCAN single point, 4 runs (16 atoms, spin-polarised, light settings): from 9 s (169 k-points) to 26 s (196 k-points) on 16 vCPUs (AMD EPYC), summing to 63 s.", "r²SCAN relaxation (8 atoms, 392 k-points, 5 steps): 9 s on 16 vCPUs (AMD EPYC).", "r²SCAN single point with band energies (8 atoms, 432 k-points, bands at 208 k-points): 9 s on 16 vCPUs (AMD EPYC).", "Together these used 29 vCPU-minutes."]}}